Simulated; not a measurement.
{"film": "amorphous In₂O₃", "gas": "CH₃OH", "bond": "In–O", "reaction": "In–O + CH₃OH → In–OCH₃ + H–O", "method": "Plane-wave PAW DFT in VASP 6.6.1, at Γ, in fixed periodic cells with one molecule and no spin. The learned potential PET-MAD, with D3(BJ), proposed paths from each bond's roomiest sides, chose the bonds that DFT repeats, and chose the optimiser's steps. r²SCAN+rVV10 converged every minimum and saddle on its own forces at 400 eV, and relaxed down both sides of each saddle. Vibrations, and the energies that an outcome or a doubt quotes, are also at those settings. The other energies are single points at those structures, at 600 eV and with harder PAW datasets for most non-metals, in r²SCAN+rVV10, r²SCAN, rev-vdW-DF2 and PBE0-D3(BJ), of which the last three may prefer other structures. The top and the products were also tried as a triplet and with opposed spins, in r²SCAN+rVV10.", "cells": "The film is modelled by 6 periodic cells, with no surface, which were chosen from 8 for a low energy and a wide gap. First the learned potential PET-MAD-S 1.6 quenched them from the melt at a median of about 60 K/ps, with springs to keep hot anions from pairing. r²SCAN, in an earlier build of our DFT code, then aged each by keeping whichever of over 100 local disturbances lowered it, and r²SCAN+rVV10 relaxed it to zero stress. This record uses 3 of them, with their atoms relaxed again in VASP.", "atoms_in_a_cell": {"In": 42, "O": 63}, "check_against_measurements": "These reactions missed our check against the literature, which is thin, and covers only H₂O and H₂ at Si–O, Ge–O, Si–Si and Si–N. With zero-point energies, r²SCAN+rVV10's lowest energies of reaction were 0.5 to 1.6 eV under four measured enthalpies, in silica, a sodium silicate and amorphous silicon, with one sign right. That mean error of 1.1 eV, or 530% of their size, misses both our first mark of 35% and the looser 0.3 eV that replaced it. Looking afterwards, we found each measured value between our lowest and typical ones, so these quickly made cells' most strained bonds are probably weaker than those that such measurements see. Only two of three measured orders were right, as H₂ came out harder to free from silicon than from its nitride. Two barriers met their mark of 25% on average, which says little: H₂'s release from silicon was 36% too high, and SiO₂'s typical barrier for H₂O matched a value that a model only extrapolates from the growth of cracks.", "known_errors": "In 14 such reactions of small molecules, all four functionals put the top too low against CCSD(T), by 0.16 to 0.23 eV on average (12 to 18%). So their agreement doesn't bound the error, and a rate may be 10³ to 10⁴ times too high at 25 °C, though tunnelling would raise the true one. Their energies of reaction were 0.03 to 0.05 eV off (4 to 8%). At 26 bonds in films, none of them a sulphide or selenide, our second DFT code agreed in r²SCAN+rVV10 to about 0.01 eV (1 to 2%). So did a 2×2×2 mesh, but for In₂O₃ and silicon's Si–Si, where it was 0.05 to 0.08 eV higher (3 to 13%). The search can miss the molecule's lowest pose near a bond, which leaves a barrier too low. The rest is by the learned potential. In a cell twice as wide, tops moved by 0.05 eV on average (3%) and products by 0.08 eV (13%), mostly down. The choice of random bonds leaves a typical value unsure by about 0.2 eV (11% of a top, and 27% of an energy of reaction), and a lowest value depends on these cells' few most strained bonds. The search is less sure in a film with a metal. In three of six such cases, twice the effort found a top or products 0.3 to 0.4 eV lower (about half the lowest values' mean size). It moved medians by up to 0.4 eV (45% of their mean size) for H₂O, and by up to 1.9 eV (160%) for HBr in Al₂O₃, so a large molecule's typical values in a dense film mean little.", "definitions": "The molecule H–Y splits across one of the film's bonds M–X, to give M–Y and X–H. Here M is In, X is O, and Y is the molecule's O. At a metal, Y usually ends among several cations, of which M is only one and needn't be the nearest, so a film's different bonds can give much the same products. Energies over the free gas include the strain of making room in a cell of fixed volume, which a surface would spare, and which can outweigh the bonds' own energies in a dense film or for a large molecule. The molecule reacts alone, inside the film. A second molecule, a surface, a charge or a radical can lower the barrier greatly. Other reactions, as where H goes to an atom that isn't bonded to M, weren't searched, and may be easier or end lower. These products too may lie lower once they have moved further apart. The top is the path's highest saddle, and the barrier counts from the lowest minimum found before it, which is usually the intact molecule near the bond or bound to M. Its way through the film to that minimum isn't included, and may be the slower step. The potential also proposed other forms of the molecule and of the products near the path's two ends, and the ways between those and the path weren't followed. The energy of reaction is that of the products' lowest form found. Where the film relaxed lower once the gas was taken away, energies count from that. Rates are for one bond, by harmonic transition-state theory, with no tunnelling or back reaction. Only the molecule, M, X and X's own H vibrate, none more softly than 60 cm⁻¹. A prefactor goes with the barrier as given, and so holds the zero-point term. The rate at 1 bar is the rate once there times the chance that a molecule is there, in equilibrium with an ideal gas, and free energies have each gas at 1 bar. The film needn't last at these temperatures.", "search": "The cells have 700 such bonds. The potential searched 24 at random, and 24 more whose tops or products were their cell's lowest in a quicker look at the rest. At the random ones it found the molecule splitting at another bond first at 9, the molecule falling apart once it was put there at 9, a saddle at 3, no path at 1, other bonds reacting too or instead at 1 and products that didn't last at 1. Those counts aren't DFT's.", "summary_eV": {"the lowest top over the free gas": {"note": "Of the 6 bonds studied, the molecule falls apart with no barrier once it's put there at 1, falls apart from a start with the bond already open at 3 and splits at another bond first at 2. The lowest start from which it falls apart lies about 2.2 eV over the free gas, in r²SCAN+rVV10. By the potential, the molecule splits at another bond first at 9 of 24 random bonds, so it may have easier ways to react."}, "the barrier at the bond with the lowest top": {"note": "Of the 6 bonds studied, the molecule falls apart with no barrier once it's put there at 1, falls apart from a start with the bond already open at 3 and splits at another bond first at 2. By the potential, the molecule splits at another bond first at 9 of 24 random bonds, so it may have easier ways to react."}, "the lowest energy of reaction": {"r²SCAN+rVV10": 0.38, "r²SCAN": 0.93, "rev-vdW-DF2": 1.12, "PBE0-D3(BJ)": 0.19, "note": "M and X stay bonded."}, "a typical top over the free gas": {"note": "Of the 3 typical bonds studied, the molecule falls apart with no barrier once it's put there at 1, splits at another bond first at 1 and falls apart from a start with the bond already open at 1."}, "a typical barrier": {"note": "None is given at a metal, where it would mostly measure dragging a bound molecule from another cation to a crowded bond."}, "a typical energy of reaction": {"r²SCAN+rVV10": 3.03, "r²SCAN": 3.58, "rev-vdW-DF2": 3.6, "PBE0-D3(BJ)": 2.89, "note": "It's over 3 bonds. The potential found a path of this reaction's own at only 12 of 24 random bonds. M and X stay bonded at 2 of them. A doubt at one of them: With the gas taken from the path's start, the film relaxes to a form 3.26 eV over its first, so energies over the bare film may be too high by as much. A doubt at one of them: With the gas taken from the path's start, the film relaxes to a form 1.21 eV over its first, so energies over the bare film may be too high by as much."}}, "methods_agree_on": {"the sign of the lowest energy of reaction": true, "the sign of a typical energy of reaction": true, "the order of their energies of reaction": false}, "bonds": [{"cell": 1, "atoms_M_and_X": [27, 54], "chosen_for": "being typical", "outcome": "Once put beside the bond, the molecule falls apart with no barrier. It was let go from a structure that the potential had relaxed with the molecule held together, which is no minimum, and which r²SCAN+rVV10 at 400 eV puts about 3.8 eV over the free gas. The products' lowest form is 0.20 eV under the path's own end. M and X stay bonded in the products.", "over_the_free_gas_and_the_bare_film_eV": {"products": {"r²SCAN+rVV10": 3.02, "r²SCAN": 3.58, "rev-vdW-DF2": 3.53, "PBE0-D3(BJ)": 2.97}}, "r²SCAN+rVV10": {"zero-point_energies_to_add_eV": {"products": 0.12}, "bare_film": {"M's_neighbours_Å": "O 2.05, O 2.10, O 2.13, O 2.18, O 2.21, O 2.40", "X's_neighbours_Å": "In 2.05, In 2.05, In 2.15", "angles_at_X_from_M_degrees": [102, 130], "distances_Å": {"M–X": 2.05}, "Bader_charges": {"M": 1.93, "X": -1.28}, "gap_at_Γ_eV": {"r²SCAN+rVV10": 1.13, "PBE0-D3(BJ)": 2.84}}, "products": {"distances_Å": {"M–X": 2.12, "M–Y": 2.36, "Y–H": 1.84, "X–H": 0.98}, "Bader_charges": {"M": 1.94, "X": -1.29, "Y": -1.21, "H": 0.64}, "Y's_neighbours_Å": "C 1.42, In 2.24, In 2.32, In 2.36", "other_bonds_changed": {"made": {"In–O": 6, "In–C": 1, "In–O(Y)": 2}, "parted": {"In–O": 6, "In(M)–O": 1}}, "gap_at_Γ_eV": {"r²SCAN+rVV10": 0.93, "PBE0-D3(BJ)": 2.6}}, "atoms_about_M_in_the_products_Å": "In(M) 0.00 0.00 0.00; O -0.29 0.33 -2.02; O -0.51 1.99 0.53; O(X) 0.68 -1.09 1.69; O 1.85 1.08 -0.37; O -0.50 -2.06 -0.58; O(Y) -1.81 -0.76 1.30; H(H) -0.20 -1.07 2.13; H -2.33 -0.42 -0.69; C -2.67 -0.20 0.32; H -2.73 0.88 0.50; In 1.15 -3.04 0.58; O 0.50 1.03 3.38; In -2.21 -2.91 0.53; H -3.66 -0.66 0.42; O 3.47 -0.53 1.53; In 2.23 -0.92 3.14; O -2.89 1.45 2.47; O -0.55 -3.88 1.48; In -3.10 -0.60 3.13; O 2.01 -3.10 2.65; O -1.42 -1.92 3.87; O -3.73 -2.44 1.92; In 0.06 -3.35 3.60", "rates": {"25 °C": {"free_energy_of_reaction_eV": 3.72}, "400 °C": {"free_energy_of_reaction_eV": 4.49}, "900 °C": {"free_energy_of_reaction_eV": 5.48}}}, "doubts": ["Some of these results are doubtful; see the notes after them."], "notes_on_the_results": {"doubts": ["With the gas taken from the path's start, the film relaxes to a form 3.26 eV over its first, so energies over the bare film may be too high by as much."]}}, {"cell": 2, "atoms_M_and_X": [9, 80], "chosen_for": "a low top", "outcome": "With the bond already open, the molecule falls apart. It was let go from a structure that the potential had relaxed with the molecule held together, which is no minimum, and which r²SCAN+rVV10 at 400 eV puts about 2.2 eV over the free gas. ", "over_the_free_gas_and_the_bare_film_eV": {"products": {"r²SCAN+rVV10": 1.51, "r²SCAN": 2.06, "rev-vdW-DF2": 2.12, "PBE0-D3(BJ)": 1.45}}, "r²SCAN+rVV10": {"zero-point_energies_to_add_eV": {"products": 0.12}, "bare_film": {"M's_neighbours_Å": "O 2.09, O 2.10, O 2.11, O 2.20, O 2.23", "X's_neighbours_Å": "In 2.10, In 2.17, In 2.23, In 2.24", "angles_at_X_from_M_degrees": [95, 109, 111], "distances_Å": {"M–X": 2.23}, "Bader_charges": {"M": 1.9, "X": -1.26}, "gap_at_Γ_eV": {"r²SCAN+rVV10": 1.03, "PBE0-D3(BJ)": 2.79}}, "products": {"distances_Å": {"M–X": 3.48, "M–Y": 2.11, "Y–H": 1.41, "X–H": 1.02}, "Bader_charges": {"M": 1.91, "X": -1.32, "Y": -1.22, "H": 0.65}, "Y's_neighbours_Å": "C 1.40, In 2.11, In 2.55", "other_bonds_changed": {"made": {"In–O": 11, "In–O(X)": 1}, "parted": {"In–O": 7, "In–O(X)": 1}}, "gap_at_Γ_eV": {"r²SCAN+rVV10": 1.12, "PBE0-D3(BJ)": 2.91}}, "atoms_about_M_in_the_products_Å": "In(M) 0.00 0.00 0.00; O -0.91 1.28 1.34; O 1.33 -1.43 0.67; O(Y) -1.93 -0.84 0.18; O -0.37 0.64 -1.98; O 1.73 1.15 -0.43; H(H) -1.66 -2.20 0.40; H -2.08 -0.68 -1.89; C -2.61 -1.06 -1.01; O -1.18 -1.50 2.79; O(X) -1.36 -3.18 0.38; In -2.51 0.16 2.45; In 0.16 -2.97 1.89; H -2.77 -2.12 -1.19; H -3.56 -0.52 -0.90; O -3.42 1.58 -0.67; In 0.04 -3.88 -1.23; O 1.28 -4.23 0.55; O -4.42 -0.61 1.56; O -1.37 -4.34 2.88; O -0.95 -5.53 -0.22; In -2.59 -4.98 1.22", "rates": {"25 °C": {"free_energy_of_reaction_eV": 2.22}, "400 °C": {"free_energy_of_reaction_eV": 3.02}, "900 °C": {"free_energy_of_reaction_eV": 4.04}}}, "doubts": ["Some of these results are doubtful; see the notes after them."], "notes_on_the_results": {"doubts": ["With the gas taken from the path's start, the film relaxes to a form 0.68 eV over its first, so energies over the bare film may be too high by as much."]}}, {"cell": 2, "atoms_M_and_X": [19, 63], "chosen_for": "being typical", "outcome": "By DFT, the molecule splits at another bond first, so only these products are given, as DFT relaxed them from the potential's. M and X stay bonded in the products.", "over_the_free_gas_and_the_bare_film_eV": {"products": {"r²SCAN+rVV10": 3.02, "r²SCAN": 3.58, "rev-vdW-DF2": 3.55, "PBE0-D3(BJ)": 2.95}}, "r²SCAN+rVV10": {"zero-point_energies_to_add_eV": {"products": 0.11}, "bare_film": {"M's_neighbours_Å": "O 2.10, O 2.13, O 2.17, O 2.19, O 2.21, O 2.23", "X's_neighbours_Å": "In 2.14, In 2.14, In 2.16, In 2.19", "angles_at_X_from_M_degrees": [97, 98, 99], "distances_Å": {"M–X": 2.19}, "Bader_charges": {"M": 1.93, "X": -1.27}, "gap_at_Γ_eV": {"r²SCAN+rVV10": 1.03, "PBE0-D3(BJ)": 2.79}}, "products": {"distances_Å": {"M–X": 2.31, "M–Y": 2.49, "Y–H": 3.67, "X–H": 1.01}, "Bader_charges": {"M": 1.92, "X": -1.32, "Y": -1.25, "H": 0.66}, "Y's_neighbours_Å": "C 1.40, In 2.16, In 2.27, In 2.49", "other_bonds_changed": {"made": {"In–O": 13, "In–O(Y)": 2}, "parted": {"In–O": 11, "In–O(X)": 1, "In(M)–O": 1}}, "gap_at_Γ_eV": {"r²SCAN+rVV10": 0.92, "PBE0-D3(BJ)": 2.68}}, "atoms_about_M_in_the_products_Å": "In(M) 0.00 0.00 0.00; O -1.72 1.00 0.55; O 1.68 0.52 1.12; O -0.76 -1.94 0.11; O 1.11 -0.83 -1.60; O(X) 0.43 2.14 -0.74; O(Y) -1.63 -0.50 -1.81; H(H) 0.48 2.50 -1.68; In -0.33 -2.34 -2.07; In -1.39 3.01 0.03; In 2.37 2.42 0.28; In 1.87 0.72 -2.80; In -3.21 0.83 -1.20; H -0.64 0.07 -3.51; C -1.60 -0.34 -3.20; In -2.95 -2.20 0.03; O -2.11 2.25 -2.24; O 3.09 1.87 -1.63; O 0.68 2.50 -3.38; O -2.37 -3.11 -1.75; H -2.39 0.34 -3.55; H -1.75 -1.28 -3.76; O 2.05 4.52 -0.64; O -4.44 -0.92 -2.28", "rates": {"25 °C": {"free_energy_of_reaction_eV": 3.71}, "400 °C": {"free_energy_of_reaction_eV": 4.5}, "900 °C": {"free_energy_of_reaction_eV": 5.5}}}}, {"cell": 3, "atoms_M_and_X": [17, 70], "chosen_for": "a low top", "outcome": "With the bond already open, the molecule falls apart. It was let go from a structure that the potential had relaxed with the molecule held together, which is no minimum, and which r²SCAN+rVV10 at 400 eV puts about 2.2 eV over the free gas. ", "over_the_free_gas_and_the_bare_film_eV": {"products": {"r²SCAN+rVV10": 1.64, "r²SCAN": 2.19, "rev-vdW-DF2": 2.22, "PBE0-D3(BJ)": 1.51}}, "r²SCAN+rVV10": {"zero-point_energies_to_add_eV": {"products": 0.16}, "bare_film": {"M's_neighbours_Å": "O 2.08, O 2.11, O 2.16, O 2.16, O 2.24", "X's_neighbours_Å": "In 2.17, In 2.18, In 2.24, In 2.29", "angles_at_X_from_M_degrees": [97, 101, 135], "distances_Å": {"M–X": 2.24}, "Bader_charges": {"M": 1.89, "X": -1.28}, "gap_at_Γ_eV": {"r²SCAN+rVV10": 1.18, "PBE0-D3(BJ)": 2.91}}, "products": {"distances_Å": {"M–X": 3.47, "M–Y": 2.16, "Y–H": 1.51, "X–H": 1.01}, "Bader_charges": {"M": 1.93, "X": -1.29, "Y": -1.25, "H": 0.63}, "Y's_neighbours_Å": "C 1.39, In 2.16, In 2.24", "other_bonds_changed": {"made": {"In–O": 2, "In(M)–O": 1, "In–O(Y)": 1}, "parted": {"In–O": 5}}, "gap_at_Γ_eV": {"r²SCAN+rVV10": 1.16, "PBE0-D3(BJ)": 2.9}}, "atoms_about_M_in_the_products_Å": "In(M) 0.00 0.00 0.00; O -1.22 1.68 -0.26; O 1.32 -1.46 0.77; O -0.03 -1.05 -1.88; O(Y) 1.49 1.19 -1.01; O 0.84 1.24 1.61; O -2.11 -1.00 -0.22; H(H) 0.42 1.76 -1.92; C 2.10 0.62 -2.12; H 2.62 -0.27 -1.81; H 1.39 0.43 -2.92; In 2.10 2.66 0.57; O(X) 0.02 2.07 -2.79; In -0.94 0.27 -3.56; In -1.60 3.18 -1.75; H 2.80 1.29 -2.62; O -2.52 1.54 -2.87; O 2.84 3.53 -1.24; In 1.43 3.72 -2.92; O -0.02 4.62 -1.76; O -0.76 1.26 -5.49; O 2.43 2.59 -4.46; O -0.03 4.26 -4.64", "rates": {"25 °C": {"free_energy_of_reaction_eV": 2.38}, "400 °C": {"free_energy_of_reaction_eV": 3.18}, "900 °C": {"free_energy_of_reaction_eV": 4.21}}}}, {"cell": 3, "atoms_M_and_X": [18, 95], "chosen_for": "low products", "outcome": "By the potential, the molecule splits at another bond first, so only these products are given, as DFT relaxed them from the potential's. M and X stay bonded in the products.", "over_the_free_gas_and_the_bare_film_eV": {"products": {"r²SCAN+rVV10": 0.38, "r²SCAN": 0.93, "rev-vdW-DF2": 1.12, "PBE0-D3(BJ)": 0.19}}, "r²SCAN+rVV10": {"zero-point_energies_to_add_eV": {"products": 0.09}, "bare_film": {"M's_neighbours_Å": "O 2.12, O 2.13, O 2.15, O 2.17, O 2.20, O 2.26", "X's_neighbours_Å": "In 2.12, In 2.13, In 2.22, In 2.24", "angles_at_X_from_M_degrees": [94, 94, 115], "distances_Å": {"M–X": 2.12}, "Bader_charges": {"M": 1.91, "X": -1.27}, "gap_at_Γ_eV": {"r²SCAN+rVV10": 1.18, "PBE0-D3(BJ)": 2.91}}, "products": {"distances_Å": {"M–X": 2.32, "M–Y": 2.22, "Y–H": 1.87, "X–H": 0.98}, "Bader_charges": {"M": 1.96, "X": -1.32, "Y": -1.22, "H": 0.63}, "Y's_neighbours_Å": "C 1.40, In 2.22, In 2.24", "other_bonds_changed": {"made": {"In–O": 24, "In–O(Y)": 1, "In–O(X)": 1}, "parted": {"In–O": 25, "In–O(X)": 2}}, "gap_at_Γ_eV": {"r²SCAN+rVV10": 1.18, "PBE0-D3(BJ)": 2.93}}, "atoms_about_M_in_the_products_Å": "In(M) 0.00 0.00 0.00; O 0.81 1.42 1.32; O -0.71 -1.54 -1.26; O -0.10 -1.43 1.62; O(Y) 1.20 0.78 -1.69; O -1.80 0.95 0.99; O(X) 2.07 -1.05 -0.08; H(H) 2.25 -0.55 -0.91; O -1.45 1.39 -1.91; H 0.81 2.59 -0.72; C 1.53 2.12 -1.40; In 1.01 -2.96 0.68; H 2.52 2.18 -0.93; H 1.50 2.71 -2.32; O 0.21 -0.80 -3.83; O 2.54 -2.45 2.06; O 4.03 0.95 0.24; In 3.90 -1.03 1.08; O 1.81 -3.57 -1.27; In 2.03 0.31 -3.71; O 2.64 -1.69 -3.13; O 3.86 1.18 -3.01", "rates": {"25 °C": {"free_energy_of_reaction_eV": 1.04}, "400 °C": {"free_energy_of_reaction_eV": 1.78}, "900 °C": {"free_energy_of_reaction_eV": 2.72}}}}, {"cell": 3, "atoms_M_and_X": [21, 103], "chosen_for": "being typical", "outcome": "With the bond already open, the molecule falls apart. It was let go from a structure that the potential had relaxed with the molecule held together, which is no minimum, and which r²SCAN+rVV10 at 400 eV puts about 4.2 eV over the free gas. The products' lowest form is 0.35 eV under the path's own end.", "over_the_free_gas_and_the_bare_film_eV": {"products": {"r²SCAN+rVV10": 3.04, "r²SCAN": 3.57, "rev-vdW-DF2": 3.72, "PBE0-D3(BJ)": 2.76}}, "r²SCAN+rVV10": {"zero-point_energies_to_add_eV": {"products": 0.14}, "bare_film": {"M's_neighbours_Å": "O 2.12, O 2.16, O 2.18, O 2.20, O 2.23, O 2.40", "X's_neighbours_Å": "In 2.08, In 2.10, In 2.16, In 2.50", "angles_at_X_from_M_degrees": [100, 110, 127], "distances_Å": {"M–X": 2.16}, "Bader_charges": {"M": 1.92, "X": -1.28}, "gap_at_Γ_eV": {"r²SCAN+rVV10": 1.18, "PBE0-D3(BJ)": 2.91}}, "products": {"distances_Å": {"M–X": 3.2, "M–Y": 2.24, "Y–H": 3.11, "X–H": 1.01}, "Bader_charges": {"M": 1.95, "X": -1.32, "Y": -1.22, "H": 0.63}, "Y's_neighbours_Å": "C 1.40, In 2.14, In 2.24, In 2.47", "other_bonds_changed": {"made": {"In–C": 1, "In–O": 6, "In–O(Y)": 1}, "parted": {"In–O": 8}}, "gap_at_Γ_eV": {"r²SCAN+rVV10": 1.3, "PBE0-D3(BJ)": 3.05}}, "atoms_about_M_in_the_products_Å": "In(M) 0.00 0.00 0.00; O 1.04 -1.10 1.40; O 1.61 1.27 -0.42; O -1.56 -1.51 0.44; O(Y) -0.76 1.30 -1.65; O -0.38 1.61 1.54; O -0.01 -1.34 -1.82; H(H) -2.47 -0.25 0.43; H -2.48 1.83 -0.79; O(X) -3.10 0.52 0.57; C -2.01 1.91 -1.78; In -1.10 -0.15 -3.20; In -2.26 -2.45 -1.27; In -2.52 1.26 2.46; O -2.98 -0.73 -2.20; O -2.37 -0.96 2.87; H -2.71 1.39 -2.45; O -0.33 3.93 -0.92; H -1.93 2.91 -2.24; In 0.51 3.15 -2.69; O -2.67 3.27 1.67; O -0.22 1.81 -4.17; In -3.96 -1.67 1.68; In -4.60 0.60 -1.03; O -4.43 2.73 -0.68; O -5.36 -0.86 0.23", "rates": {"25 °C": {"free_energy_of_reaction_eV": 3.76}, "400 °C": {"free_energy_of_reaction_eV": 4.57}, "900 °C": {"free_energy_of_reaction_eV": 5.61}}}, "doubts": ["Some of these results are doubtful; see the notes after them."], "notes_on_the_results": {"doubts": ["With the gas taken from the path's start, the film relaxes to a form 1.21 eV over its first, so energies over the bare film may be too high by as much."]}}], "run_times": ["r²SCAN+rVV10 relaxation of the film alone, in VASP, 3 runs (105 atoms): 476 to 621 s each on 16 vCPUs (Intel Xeon).", "a search for the reaction's paths with the learned potential PET-MAD and D3(BJ), 3 runs (111 atoms): 4,917 to 5,225 s each on 8 vCPUs (AMD EPYC, Intel Xeon).", "r²SCAN+rVV10 search for the saddle and its two sides, in VASP, with the learned potential PET-MAD choosing the steps, 5 runs (111 atoms): 1,280 to 18,241 s each on 16 vCPUs (AMD EPYC, Intel Xeon).", "r²SCAN+rVV10 relaxation of the products, in VASP, with the learned potential PET-MAD choosing the steps, 6 runs (111 atoms): 674 to 2,576 s each on 16 vCPUs (AMD EPYC).", "single points in r²SCAN+rVV10, then rev-vdW-DF2, then r²SCAN, then PBE0-D3(BJ), in VASP, 10 runs (6 to 111 atoms): 226 to 13,394 s each on 16 vCPUs (AMD EPYC, Intel Xeon).", "r²SCAN+rVV10 vibrations of the reacting atoms, by finite differences, in VASP, 12 runs (105 to 111 atoms): 1,460 to 25,338 s each on 16 vCPUs (AMD EPYC, Intel Xeon).", "r²SCAN+rVV10 single points with no spin, opposed spins and as a triplet, in VASP, 6 runs (111 atoms): 1,979 to 5,307 s each on 16 vCPUs (AMD EPYC, Intel Xeon).", "r²SCAN+rVV10 relaxation of the film once the gas is taken out, in VASP, with the learned potential PET-MAD choosing the steps, 6 runs (105 atoms): 1,174 to 3,855 s each on 16 vCPUs (AMD EPYC, Intel Xeon).", "r²SCAN+rVV10 relaxation and vibrations of the free gas, in VASP (6 atoms): 964 s on 16 vCPUs (AMD EPYC)."]}